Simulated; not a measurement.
{"formula": "NdAu2Al2", "space_group": "P4/nmm", "property": "orbital make-up of the electronic states", "method": {"name": "r²SCAN, with Löwdin's projections of the states", "program": "our DFT code", "known_error": "In our tests on 61 crystals, our DFT code and VASP agreed within 0.05 eV on a centre and 1 point on a share nine times in ten, but another choice of orbitals often changes a share by 10 to 60% of itself, and typically moves a centre by 0.1 eV, or by 0.3 for an early metal's d and 0.7 for a metal's p."}, "notes": ["Our DFT code projects the states on free atoms' orbitals, made orthogonal by Löwdin's method, and our own script averages over energy, so counts and shares are approximate.", "A shell's centre is the mean energy of the middle 80% of its filled states, over all its element's atoms, and its marks are the means around their 10% and 90% points. Its count includes its share of the bonds, so a formally empty shell has one too.", "Energies are from the Fermi level, and states are counted down to −12 eV, or −17 for Nd 5d and Al 3p. A shell may have gaps between its marks, so its centre is a mean and needn't be a level. Weight in a distant band can pull a mark far out, and the centre too.", "Densities of states are of both spins, and are converged to about 5%, except beside narrow peaks and in dips. Those at the Fermi level are averaged over about 0.1 eV, so beside a steep edge they take in its tail.", "The rest of the states lies in shells that aren't named, such as most elements' outer s, or in no orbital, as between the atoms. Most metals' empty p shells aren't projected on, so their neighbours' counts and shares take in part of that weight.", "The d shell of Nd is wide enough to take in part of the neighbours' states, so its weight in the filled states and at the Fermi level can be too high.", "These states are calculated without spin–orbit coupling, which would split Au 5d.", "The remaining notes are on the crystal's structure and ground state.", "Nd is calculated as trivalent, with its 4f electrons held in the core, so their moment and levels are left out. Its PAW file is pslibrary's, regenerated with an added f projector that was set by agreement with VASP.", "The ground state's values with spin–orbit coupling are our DFT code's without it, plus the changes that VASP finds in r²SCAN, since our DFT code can't add it with our PAW files that hold 4f electrons in the core."], "structure": {"origin_choice": 2, "cell": {"a": 4.394, "c": 10.445}, "sites": [["Nd", "2c", 0.25, 0.25, 0.2493], ["Au", "2a", 0.75, 0.25, 0], ["Au", "2c", 0.25, 0.25, 0.6303], ["Al", "2b", 0.75, 0.25, 0.5], ["Al", "2c", 0.25, 0.25, 0.8695]], "relaxed_in": "r²SCAN", "starting_structure": "a calculated one from the Materials Project"}, "values": {"filled_shells": {"Nd 5d": {"electrons_per_atom": 2.2, "centre_eV": -2.2, "lower_mark_eV": -6.5, "upper_mark_eV": -0.2}, "Au 5d": {"electrons_per_atom": 9.6, "centre_eV": -5.47, "lower_mark_eV": -6.5, "upper_mark_eV": -4.1}, "Al 3p": {"electrons_per_atom": 2.4, "centre_eV": -3.14, "lower_mark_eV": -7.0, "upper_mark_eV": -0.5}}, "states_at_the_fermi_level_per_eV_per_atom": 0.46, "mean_states_per_eV_per_atom_in_ranges_from_the_fermi_level": {"−1.5 to 0 eV": 0.52, "−0.3 to 0 eV": 0.47, "0 to 0.3 eV": 0.43, "0 to 1.5 eV": 0.33}, "shares_at_the_fermi_level_percent": {"Nd 5d": 43, "Al 3p": 35, "Au 5d": 9, "the rest": 13}, "states_at_the_fermi_level_per_eV_per_atom_of_its_element": {"Nd 5d": 0.98, "Au 5d": 0.1, "Al 3p": 0.4}}, "ground_state": {"method": "r²SCAN", "program": "our DFT code", "energy_above_hull_meV_per_atom": 0, "magnetic_order_without_4f_moments": "none"}, "notes_on_the_results": {"notes": ["Within 1.5 eV of the Fermi level the density of states, per eV and atom and averaged over about 0.1 eV, is highest (0.66) at −0.85 eV. It stays above half of that from −1.63 to +0.58 eV, which reaches beyond those 1.5 eV. Within 1.5 eV of the Fermi level it is lowest (0.24) at +1.45 eV."]}, "run_times": {"this_property": ["Our DFT code, r²SCAN single point with density of states (10 atoms, 256 k-points, 1,575-point k-mesh for the density of states): 17 s on 16 vCPUs (AMD EPYC)."]}}